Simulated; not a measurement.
{"formula": "Tl2Zn(SeO4)2·6H2O", "space_group": "P2_1/c", "property": "effective masses", "method": {"name": "r²SCAN without spin–orbit coupling or phonons, as the bare bands' conductivity masses, averaged over each edge's carriers at 300 K", "program": "The DFT code and BoltzTraP2 26.3.1"}, "notes": ["A carrier's mass is the harmonic mean over directions.", "The distance to the next band is the least at one k-point, among the states within 0.1 eV of the edge.", "Spin–orbit coupling on its heavy atoms can change the masses markedly.", "Coordinates of k are in the reciprocal axes of the conventional cell.", "The remaining notes are on the crystal's structure and ground state.", "The gap in r²SCAN is typically 20 to 30% too narrow, by our tests.", "With spin–orbit coupling a gap in r²SCAN is usually too narrow, so it needn't be nearer the real one than the gap without."], "caution": "Some of these results are doubtful; see the notes after them.", "values": {"electron_mass_mₑ": 1.2, "electron_masses_by_direction_mₑ": {"at 3° from c": 0.89, "at 3° from the normal to the bc plane": 0.96, "along b": 2.4}, "electron_density_of_states_mass_mₑ": 1.2, "effective_density_of_conduction_states_at_300_K_per_cm3": 3.4e+19, "conduction_bottom_at": "zone-boundary point k = (0.5, 0, 0)", "distance_to_the_next_conduction_band_eV": 0.02, "hole_mass_mₑ": 4.5, "hole_masses_by_direction_mₑ": {"at 20° from c": 2.8, "at 20° from the normal to the bc plane": 5.8, "along b": 7.7}, "hole_density_of_states_mass_mₑ": 4.9, "effective_density_of_valence_states_at_300_K_per_cm3": 2.7e+20, "valence_top_at": "zone-boundary point k = (0.5, 0, 0)", "distance_to_the_next_valence_band_eV": 0.0}, "structure": {"cell": {"a": 6.32, "b": 12.525, "c": 9.294, "beta": 105.17}, "sites": [["Tl", "4e", 0.3483, 0.1557, 0.6384], ["Zn", "2a", 0, 0, 0], ["H", "4e", 0.0051, 0.1859, 0.8573], ["H", "4e", 0.0669, 0.5966, 0.7649], ["H", "4e", 0.0984, 0.1235, 0.2467], ["H", "4e", 0.3183, 0.0866, 0.2105], ["H", "4e", 0.3256, 0.6399, 0.5254], ["H", "4e", 0.3357, 0.5555, 0.4032], ["Se", "4e", 0.2654, 0.6338, 0.09], ["O", "4e", 0.031, 0.6771, 0.1166], ["O", "4e", 0.0327, 0.1115, 0.834], ["O", "4e", 0.1664, 0.1089, 0.1654], ["O", "4e", 0.2239, 0.5628, 0.9367], ["O", "4e", 0.2951, 0.5646, 0.4974], ["O", "4e", 0.3947, 0.5576, 0.231], ["O", "4e", 0.4247, 0.7368, 0.0813]], "relaxed_in": "r²SCAN", "starting_structure": "a calculated one from the Materials Project"}, "ground_state": {"method": "r²SCAN", "program": "dft", "energy_above_hull_meV_per_atom": 0, "magnetic_order": "none"}, "notes_on_the_results": {"notes": ["The remaining notes are on the crystal's structure and ground state.", "The ground state's band edges weren't searched for again with spin–orbit coupling, so its gap with that may be too wide."], "on_the_method": {"known_error": "We have no test on bands as narrow as its holes', whose masses depend strongly on the functional, and whose real carriers often hop as small polarons."}}, "run_times": {"this_property": ["r²SCAN single point with band energies, 7 runs (62 atoms, 12 k-points): from 10 s (bands at 1 k-point) to 95 s (bands at 320 k-points) on 16 vCPUs (AMD EPYC), summing to 5.9 min.", "BoltzTraP2, band interpolation and Boltzmann transport (62 atoms, 10 bands, 490 irreducible k-points): 13 s on 4 vCPUs (AMD EPYC).", "Together these used 95 vCPU-minutes."]}}